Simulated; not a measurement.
{"formula": "Rb2NaReO4", "space_group": "I-4", "property": "refractive index and optical absorption", "method": {"name": "r²SCAN by independent particles, moved to HSE06's gap, without excitons, local fields, phonons or spin–orbit coupling", "program": "dft", "known_error": "In our tests on 54 crystals with direct gaps over 1.2 eV, it missed the refractive index measured below the gap by 3% on average, while Abbe numbers were about a quarter too high, and absorption near the edge was often only half the measured."}, "notes": ["If p, d or f levels of Re form a band edge, spin–orbit coupling mixes them, which can brighten a weak or forbidden transition, though not one that parity forbids.", "The onsets share the error of HSE06's gap. In our tests on 25 oxides of early transition metals to which it gave 2 to 4 eV, HSE06 missed the measured gap, mostly an edge of absorption, by 0.4 eV on average, and was usually too wide.", "Coordinates of k are in the reciprocal axes of the conventional cell.", "The remaining notes are on the crystal's structure and ground state.", "The gap in r²SCAN is typically 20 to 30% too narrow, by our tests."], "structure": {"cell": {"a": 6.268, "c": 7.555}, "sites": [["Rb", "2a", 0, 0, 0], ["Rb", "2c", 0, 0.5, 0.25], ["Na", "2b", 0, 0, 0.5], ["Re", "2d", 0, 0.5, 0.75], ["O", "8g", 0.145, 0.2633, 0.6808]], "relaxed_in": "r²SCAN", "starting_structure": "a calculated one from the Alexandria database"}, "values": {"refractive_index_at_long_wavelengths": 1.85, "electronic_permittivity": 3.41, "refractive_index_at_589_nm": 1.9, "refractive_index_at_589_nm_by_polarisation": {"across c": 1.93, "along c": 1.85}, "birefringence_at_long_wavelengths": 0.081, "birefringence_at_589_nm": 0.08, "abbe_number": 17, "onset_of_direct_absorption_at_1_per_μm_eV": 3.14, "onset_above_band_gap_eV": 0.21, "onset_of_direct_absorption_at_10_per_μm_eV": 3.26, "direct_absorption_at_589_nm_per_μm": 0, "efficiency_of_an_ideal_solar_cell_0.5_μm_thick_by_direct_absorption_percent": 2.5}, "ground_state": {"method": "r²SCAN", "program": "dft", "energy_above_hull_meV_per_atom": 36, "magnetic_order": "none"}, "notes_on_the_results": {"notes": ["Every transition is moved up by 1.00 eV, which makes the least direct gap 3.14 eV, as in HSE06. The band gap in HSE06 is 2.93 eV, and without phonons nothing is absorbed between the two.", "The transition across r²SCAN's least direct gap, at the zone-boundary point k = (0.5, 0, 0.5), is weak: its Kane energy 2|p|²/m is 0.05 eV, as a mean over polarisations (0.05 across c and 0.03 along c). The first transition at that point whose mean Kane energy is 1 eV or more lies 2.08 eV higher.", "The polarisations' onsets lie close together: their spread, from where one reaches 1 per μm to where all do, is 0.01 eV.", "Up to 10 eV, the mean ε₂, smoothed by 0.1 eV, has 5 peaks, of which the lowest in energy and the most prominent are 1.1 at 3.3 eV, 4.4 at 5.9 eV, 7.4 at 7.1 eV and 3.5 at 9.7 eV.", "Sunlight (AM1.5G) offers 2.3 mA/cm² above the band gap of 2.93 eV, of which a film 500 nm thick on a mirror, with no reflection at its front, absorbs 1.1 by direct transitions. With only the radiative loss of a perfect absorber with that gap, a film's efficiency would be 2.5%."]}, "run_times": {"this_property": ["HSE06 single point with band energies (8 atoms, 4×4×4 k-mesh, bands at 3 k-points): 14 s on 16 vCPUs (Intel Xeon).", "r²SCAN single point with independent-particle optics (8 atoms, 5×5×5 k-mesh, 68 bands, k·p interpolation between the k-points): 36 s on 4 vCPUs (Intel Xeon).", "r²SCAN single point with independent-particle optics (8 atoms, 5×5×5 k-mesh, 1 k-point for the optics, 19 empty bands): 11 s on 4 vCPUs (Intel Xeon).", "Together these used 6.9 vCPU-minutes."]}}